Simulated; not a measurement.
{"formula": "Sc8Ge3BiTe4", "space_group": "R-3m", "property": "electric field gradients and quadrupole couplings", "method": {"name": "r²SCAN", "program": "dft", "known_error": "In our tests on 74 crystals, 83 quadrupole couplings of various elements lay typically 10% from the measured ones, and within 25% four times in five, though small ones can be far off."}, "notes": ["The gradients are for atoms at rest. Vzz is the tensor's principal value of largest size. A coupling is the size of eQVzz/h, for the isotope's tabulated quadrupole moment Q (Stone, IAEA, INDC(NDS)-0833, 2021, and for Bi arXiv:2503.19488). A site's number counts its element's sites in the structure's order. The gradients are calculated with harder PAW data than usual, which can change the gradients at elements other than Bi by about a tenth.", "Spin–orbit coupling is left out, which can move the gradients at and beside Bi and Te. In our tests it moved some heavy elements' by next to nothing, and Bi's in Bi₂Se₃ by over half."], "caution": "Some of these results are doubtful; see the notes after them.", "structure": {"cell": {"a": 8.142, "c": 20.195}, "sites": [["Sc", "6c", 0, 0, 0.2391], ["Sc", "18h", 0.1584, 0.8416, 0.0924], ["Ge", "9d", 0.5, 0, 0.5], ["Bi", "3b", 0, 0, 0.5], ["Te", "3a", 0, 0, 0], ["Te", "9e", 0.5, 0, 0]], "relaxed_in": "r²SCAN", "starting_structure": "a calculated one from the Alexandria database"}, "values": {"sites": {"Sc1": {"Vzz_1e21_V_per_m2": 0.16, "asymmetry": 0.0, "isotope": "45Sc", "quadrupole_coupling_size_MHz": 0.825, "highest_NQR_line_MHz": 0.177}, "Sc2": {"Vzz_1e21_V_per_m2": 0.49, "asymmetry": 0.8, "isotope": "45Sc", "quadrupole_coupling_size_MHz": 2.6, "highest_NQR_line_MHz": 0.518}, "Ge": {"Vzz_1e21_V_per_m2": 0.57, "asymmetry": 0.05, "isotope": "73Ge", "quadrupole_coupling_size_MHz": 2.68, "highest_NQR_line_MHz": 0.446}, "Bi": {"Vzz_1e21_V_per_m2": 0.75, "asymmetry": 0.0, "Vzz_axis": "along c", "isotope": "209Bi", "quadrupole_coupling_size_MHz": 7.68, "highest_NQR_line_MHz": 1.28}, "Te1": {"Vzz_1e21_V_per_m2": 2.76, "asymmetry": 0.0}, "Te2": {"Vzz_1e21_V_per_m2": -3.05, "asymmetry": 0.03}}}, "ground_state": {"method": "r²SCAN", "program": "dft", "energy_above_hull_meV_per_atom": 19, "magnetic_order": "none"}, "notes_on_the_results": {"notes": ["At Bi, a coarser mesh of k-points changes the gradient by 18%.", "By Löwdin's projections, Bi's p orbital along the axis of Vzz holds 1.37 electrons, and the two across it 1.33 each on average. These counts move charge from anions to cations, so they compare only between sites with like neighbours, and to about 0.03 electron. In our tests an imbalance of under 0.2 electron followed the gradient poorly.", "At Sc1, Sc2, Ge, Te1 and Te2, a coarser mesh of k-points may change the gradient by up to a quarter, or by 0.04 × 10²¹ V/m² where it is small.", "Where the asymmetry is near 1, Vzz's sign and axis say little."]}, "run_times": {"this_property": ["r²SCAN single point with electric field gradients, 2 runs (16 atoms, 800 eV cutoff): 27 s (6×6×6 k-mesh) and 43 s (8×8×8 k-mesh) on 16 vCPUs (AMD EPYC).", "r²SCAN single point (16 atoms, 8×8×8 k-mesh): 29 s on 16 vCPUs (AMD EPYC).", "Together these used 26 vCPU-minutes."]}}